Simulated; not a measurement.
{"formula": "CaNiCu", "space_group": "Imma", "property": "optical response and colour of a metal", "method": {"name": "r²SCAN", "program": "dft", "known_error": "In our tests on 21 metals, its reflectance near 633 nm missed the measured one by 4 percentage points in the median, but by 19 to 28 in copper, TiN and AuAl₂, and in an earlier test by 38 in VN."}, "notes": ["The spectrum is that of independent particles, without local fields or spin–orbit coupling. The free electrons' damping isn't calculated, but taken as 0.1 eV. The transitions between bands are smeared by 0.1 eV, and their lifetimes, which would smooth peaks and dips, are left out.", "A reflectance is a flat surface's at normal incidence, and the colour is that of its mirror reflection in daylight. They and ε are means over polarisations. The film is free-standing and has that mean ε, and the sunlight is AM1.5G. The sphere is far smaller than the wavelength, and a value for a range is a mean over photon energy.", "r²SCAN puts the filled d bands of Cu too high, so any transitions from them begin too low, in a true metal by some tenths of an eV.", "The lowest plasmon is taken as the first energy at which ε₁ rises through zero with an ε₂ under 2, or under 5 if that zero is sharp. The strongest peak of energy loss can lie far higher. Over 8 eV ε₁ often grazes zero, so the plasmon can be many eV wide, and another zero could have counted. Its energy hasn't been tested against measurement."], "structure": {"cell": {"a": 5.072, "b": 5.179, "c": 7.237}, "sites": [["Ca", "4e", 0, 0.25, 0.6269], ["Ni", "4a", 0, 0, 0], ["Cu", "4c", 0.25, 0.25, 0.25]], "relaxed_in": "r²SCAN", "starting_structure": "a calculated one from the Open Quantum Materials Database"}, "values": {"unscreened_plasma_energy_of_free_electrons_eV": 3.61, "least_unscreened_plasma_energy_over_polarisations_eV": 3.34, "polarisation_of_plasmon_and_onset": "along a", "lowest_plasmon_eV": 10.34, "interband_onset_eV": null, "reflectance_percent": {"450 nm": 56, "550 nm": 59, "633 nm": 63, "650 nm": 64}, "permittivity_at_633_nm": {"ε1": -8.1, "ε2": 15}, "interband_ε2": {"0.5 eV": 51, "0.75 eV": 72, "1 eV": 56, "1.25 eV": 33, "1.5 eV": 25, "2 eV": 15, "3 eV": 8.2, "5 eV": 4.4}, "plasmonic_quality_−ε1/ε2_at_633_nm": 0.53, "colour_CIELAB": {"L*": 82, "a*": 1, "b*": 3, "C*": 3}, "sunlight_absorbed_by_an_opaque_piece_percent": 36, "daylight_through_a_10_nm_film_percent": 29, "width_of_hyperbolic_range_eV": 0.0, "absorption_of_a_small_sphere_in_water_um2_per_um3": {"400 to 700 nm": 22, "700 to 1350 nm": 4.5}, "mean_interband_ε2_from_800_to_2500_nm": 49}, "ground_state": {"method": "r²SCAN", "program": "dft", "energy_above_hull_meV_per_atom": 7, "magnetic_order": "none"}, "notes_on_the_results": {"notes": ["The free electrons' plasma energy is 3.61 eV (3.8 along a, 3.3 along b and 3.7 along c). The plasmon is given for light polarised along a, where the crystal conducts best. That polarisation's ε₁ first rises through zero at 0.43 eV, but with an ε₂ of 72 that is too damped to count as a plasmon. The lowest zero that is sharp, or has little loss, is the plasmon at 10.34 eV.", "Up to 8 eV, the mean ε₂ of the transitions between bands has a local peak of 73 at 0.8 eV. For light polarised along a, the ε₂ of the transitions between bands is already over 1 at 0.3 eV, the lowest energy that is looked at, so no onset is given. A clear window, in which it stays under 1 just above the plasmon, is looked for only where the plasmon lies under 5 eV.", "At 633 nm, depending on the polarisation, it reflects 58% along a, 63% along b and 66% along c, a contrast of 8 points.", "The absorption of a small sphere of it in water has no strong, clear peak between 0.5 and 5 eV, but rises to 116 μm² per μm³ by 5 eV. The sphere's plasmon needs ε₁ near −3.5 and a small ε₂.", "From 0.65 eV to 0.94 eV, ε₁ is negative for one polarisation and positive for another, and that is the widest of several such stretches. But to count as hyperbolic it has to be larger in size than ε₂ in both, and no such range is 0.05 eV wide. Within that stretch it comes nearest at 0.79 eV, where ε is −26 + 73i along a, 28 + 75i along b and 12 + 78i along c."]}, "run_times": {"this_property": ["r²SCAN single point with independent-particle optics (6 atoms, 576 k-points, 50 empty bands): 17 min on 4 vCPUs (AMD EPYC)."]}}